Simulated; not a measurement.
{"title": "Selective deposition: a molecule's loss from a full layer of SiMe₃(NMe₂) [(dimethylamino)trimethylsilane] on bare Ru(0001), by H₂O [water]", "notation": "A star marks what is bound to the surface. Where an atom or a bond is called the face's, it may be the layer's.", "scope": "Only a few sorts of loss were searched, and “the by-product” is whatever leaves the layer. The co-reactant has to react within the layer. Any that splits elsewhere on the metal and diffuses in is left out. No other isomer of what leaves was searched.", "series": [{"series": "Selective deposition: a molecule's loss from a layer of SiMe₃(NMe₂) [(dimethylamino)trimethylsilane] on each surface, by H₂O [water]", "what_changes": "the surface"}, {"series": "Selective deposition: a molecule's loss from a layer of each inhibitor on bare Ru(0001), by H₂O [water]", "what_changes": "the inhibitor"}, {"series": "Selective deposition: a molecule's loss from a layer of SiMe₃(NMe₂) [(dimethylamino)trimethylsilane] on bare Ru(0001), by each co-reactant", "what_changes": "the co-reactant"}], "method": {"slab": "The slab was cut from the bulk crystal, with 4 atomic layers. The lowest 2 are held at the bulk's places. Its pattern was then repeated in a wider cell. It carries a layer of SiC₅H₁₄N from SiMe₃(NMe₂), held by C–Ru and N–Ru bonds (SiMe₃(NMe₂) → SiC₅H₁₄N* + ½ H₂), with 3 in the cell, or 1.9 per nm². Learned potentials proposed that packing, and it's full by our own criterion. For each sort of loss up to three molecules were tried, from the half that the potential finds better held (or the nearest pairs, for a disulfide), and the easiest is given. A weaker one may go sooner, and the last ones later. For this record DFT relaxed all but the 50 held atoms of the slab's 163 (Ru₁₀₀Si₃C₁₅H₄₂N₃), in a periodic cell of 13.49 by 13.49 Å at 120° (1.57 nm²) that is 27.5 Å high.", "dft": "Plane-wave PAW DFT, with a cutoff of 540 eV (around which the plane waves fade out), a 2×2 mesh of k-points shifted from Γ by 0.5 and 0.5 of a step, Gaussian smearing of 0.2 eV and a dipole correction. Each gas is one molecule in a box, at the same cutoff. Structures were converged on r²SCAN+rVV10's own forces, to 0.03 eV/Å unless a doubt says otherwise, by our optimiser, in which a learned potential only chooses the next point. Each energy is then a single point with a search for lower electronic states, magnetic ones included. The values in optB88-vdW, rev-vdW-DF2 and RPBE are such single points on r²SCAN+rVV10's structures, and not those methods' own minima or saddles. RPBE has no dispersion term, so can put a state that dispersion binds, as it does a large adsorbed molecule, far too high.", "search_for_poses": "The bound state is the lowest unreacted one that the searches for reactions met, so only places near the reacting sites were tried.", "search_for_reactions": "The sorts of reaction were chosen by rule, from the molecule's groups and the face's sites. Each was searched with the potential PET-MAD (PET-MAD-S 1.6, learned from r²SCAN without spin), with D3(BJ) added, from many docked starts at a few sites of each kind, by climbing from half-made bonds and by driving them. DFT followed the likeliest paths of the likeliest sorts, going by their tops and by how firmly their products are held. A product is its own path's, and a lower one may lie at another site. A saddle has a negative curvature in DFT, and was followed down on both sides. No barrier was searched for between the gas, the bound state and a path's own start. A lower path, or another reaction altogether, may exist.", "warnings": "The optimiser's points go through the program's interface for dynamics, which can warn of a trajectory's energy whenever the search jumps to an unrelated structure. A real change of electronic state at a given structure shows against its single point, and is then listed as a doubt.", "states": "All of these are r²SCAN+rVV10's, unless a key names another method. An atom's number is its place in the cell, and a bonded neighbour is any atom within about 1.3 times the sum of the covalent radii, which at a saddle can be a mere contact. Energies count from the surface before the step, with any arriving gas far away. An imaginary wavenumber is from DFT's curvature along a direction that the optimiser's model gave, so its size is a lower limit. Where a molecule has no bound empty level, its LUMO is a state of its box. A d band's centre is taken from 10 eV below the Fermi level to 5 eV above. The dipole is the whole cell's, and is positive where its positive end is on top. Lists of vibrations hold the other atoms still, and so can give a smaller imaginary one. Positions are those of the molecule and the atoms that hold it, with the vacuum along +z."}, "known_errors": ["This method's transition states missed our check against measurements: r²SCAN+rVV10 put 18 of 19, mostly of small molecules on silicon and metals, lower against the gas than experiments do, and was off by 0.38 eV on average (76% of their mean size, or 3.7 decades in a rate at 250 °C), and rev-vdW-DF2 by 0.30 eV (59%). A second check judged r²SCAN+rVV10's mean errors by pass marks that we fixed beforehand. Its measurements are mostly of small molecules, and its desorptions mostly of weakly bound ones, near 200 K. The 55 free-energy barriers to desorption from metals were 22% off, mostly too high, which passes, but is no better than guessing one value for all (rev-vdW-DF2 was 30% off, mostly too low, and misses). Without Au and Ag r²SCAN+rVV10's error is 32%, which would miss. The 31 on bare oxides and graphite were 18% off, which passes (rev-vdW-DF2 was 29% off, and misses). The 20 prefactors of desorption were 1.5 decades off, mostly too high, which only just passes, but is no better than guessing one value for all. The 16 free-energy barriers to a first reaction on metals were 26% off, mostly too low, which misses (rev-vdW-DF2 was 26% off, mostly too low, and misses). The 14 free-energy barriers to a layer's decomposition on metals were 51% off, mostly too high, which misses, and is no better than guessing one value for all (rev-vdW-DF2 was 50% off, and misses). The worst was four times too high, in a perfect layer that left its fragments no free site, and 3 more layers gave no value. The 10 chances that a precursor reacts at a collision were 4.2 decades off, too high in 8, which misses, and is no better than guessing one value for all (rev-vdW-DF2 was 4.0 decades off, too high in 8, and misses). About half of those references are our estimates from the dose that saturates a face, whereas the calculation is for its best site. The 12 chances that H₂ or CH₄ reacts at a collision with a metal were 1.6 decades off, too high in 12, which passes (rev-vdW-DF2 was 1.0 decades off, too high in 10, and passes). The 43 full layers' densities were 27% off, which misses. On metals the outcome was right for 42 of 43 molecules that react on heating, and 18 of 27 that leave whole, which misses. Another 5 of its slowest cases hadn't ended. No rate was checked for a precursor of Mo, Ru or Hf, on a native oxide, or for any precursor on a layer.", "Outside the rates, energies are electronic ones, extrapolated to no smearing, with no zero-point, thermal or entropy terms and no spin–orbit coupling. They hold for this slab and coverage, and the slab's size wasn't varied for this case.", "The layer is one small, perfect patch, and its neighbours' rearranging adds noise to every energy. A molecule beside a gap, a step or an earlier loss may go much sooner. One that has made further bonds to the face or to its neighbours, which this layer leaves out, may go much later.", "These are calculated steps on ideal slabs, and no forecast of whether or where a film grows, even where the methods agree. A rule that we built on such steps called 22 of 50 published cases of selective deposition rightly (44%), where always saying “no selectivity” gets 25."], "doubts": ["Some of these results are doubtful; see the notes after them."], "binding": {"value": {"quantity": "adsorption energy, which is negative where it binds. With its sign turned it's the barrier to desorption, if none lies in the way of adsorption", "eV": {"r²SCAN+rVV10": -0.56, "optB88-vdW": -0.41, "rev-vdW-DF2": -0.38, "RPBE": 0.24}, "agreement": "The slab's 3 methods with dispersion agree on the sign, and span 0.18 eV, or 32% of r²SCAN+rVV10's value. RPBE, without dispersion, has the opposite sign to r²SCAN+rVV10."}, "held_by": "1 bond between its O and the face's Ru", "shortest_distances_Å": {"its O to the face's Ru": 2.33}, "states": {"the surface alone": {"bonded_neighbours_Å": {"Ru100": "9 Ru at 2.57 to 2.70"}, "bader_charges_e": {"Ru100": -0.06}, "work_function_eV": 3.06, "d_band_centres_from_the_fermi_level_eV": {"Ru100": -1.68}, "dipole_e_Å": 1.84}, "the free molecule": {"bonded_neighbours_Å": {"O164": "H165 0.96, H166 0.96", "H166": "O164 0.96"}, "bader_charges_e": {"O164": -1.13, "H166": 0.57}, "homo_lumo_gap_eV": {"r²SCAN+rVV10": 7.22}}, "the bound molecule": {"bonded_neighbours_Å": {"Ru100": "O164 2.33, 9 Ru at 2.58 to 2.73", "O164": "H165 0.97, H166 0.97, Ru100 2.33", "H166": "O164 0.97"}, "bader_charges_e": {"Ru100": 0.08, "O164": -1.17, "H166": 0.58, "sum over the atoms from the gas": 0.0}, "work_function_eV": 3.01, "dipole_e_Å": 1.87}}, "vibrations": {"method": "r²SCAN+rVV10, harmonic, with imaginary wavenumbers written as negative", "moving_atoms": "H2O", "zero_point_energy_less_the_reactants_eV": 0.07, "wavenumbers_per_cm": [3622, 3554, 1576, 505, 483, 272, 212, 171, 136]}, "positions_Å": "Ru100 -4.06 10.11 12.32; O164 -4.01 10.17 14.65; H165 -3.05 10.03 14.58; H166 -4.12 11.13 14.58"}, "reactions": [{"sort": "the group's replacement by the co-reactant", "equation": "C₅H₁₄NSi* + H₂O → SiMe₃(NMe₂) + OH*", "reacting_bonds": {"where_the_path's_search_began": "at a Ru atom bonded to nine Ru, for the second molecule that was tried", "bonds_to_form": ["H165–C102"], "bonds_to_break": ["O164–H165"], "pairs_that_the_search_drew_together": ["O164–Ru100"], "bonds_free_to_break_or_stay": ["C102–Ru78", "C102–Ru79", "C102–Ru99", "N114–Ru98"]}, "outcome": "One saddle was found on the path. The product has a lower form, which a learned potential found and DFT relaxed, and the way to it wasn't calculated.", "values": [{"quantity": "barrier, from the bound molecule to the highest saddle", "eV": {"r²SCAN+rVV10": 0.99, "optB88-vdW": 0.89, "rev-vdW-DF2": 0.94, "RPBE": 0.97}, "agreement": "The slab's 3 methods with dispersion span 0.10 eV, or 10% of r²SCAN+rVV10's value."}, {"quantity": "energy of the highest saddle, from the reactants apart", "eV": {"r²SCAN+rVV10": 0.43, "optB88-vdW": 0.48, "rev-vdW-DF2": 0.57, "RPBE": 1.21}, "agreement": "The slab's 3 methods with dispersion agree on the sign, and span 0.14 eV, or 33% of r²SCAN+rVV10's value. RPBE, without dispersion, has the same sign as r²SCAN+rVV10."}, {"quantity": "reaction energy with all the products on the surface, from the reactants apart", "eV": {"r²SCAN+rVV10": -0.31, "optB88-vdW": -0.4, "rev-vdW-DF2": -0.19, "RPBE": 0.22}, "agreement": "The slab's 3 methods with dispersion agree on the sign, and span 0.21 eV, or 68% of r²SCAN+rVV10's value. RPBE, without dispersion, has the opposite sign to r²SCAN+rVV10."}, {"quantity": "reaction energy with the by-product in the gas, from the reactants apart", "eV": {"r²SCAN+rVV10": 0.86, "optB88-vdW": 0.64, "rev-vdW-DF2": 0.68, "RPBE": -0.86}, "agreement": "The slab's 3 methods with dispersion agree on the sign, and span 0.22 eV, or 26% of r²SCAN+rVV10's value. RPBE, without dispersion, has the opposite sign to r²SCAN+rVV10."}, {"quantity": "the same, with the product in its settled form", "eV": {"r²SCAN+rVV10": 0.73, "optB88-vdW": 0.6, "rev-vdW-DF2": 0.61, "RPBE": -0.93}, "agreement": "The slab's 3 methods with dispersion agree on the sign, and span 0.13 eV, or 18% of r²SCAN+rVV10's value. RPBE, without dispersion, has the opposite sign to r²SCAN+rVV10."}, {"quantity": "desorption energy of the by-product, which includes the surface's relaxation afterwards, with no barrier searched for", "eV": {"r²SCAN+rVV10": 1.16, "optB88-vdW": 1.04, "rev-vdW-DF2": 0.87, "RPBE": -1.08}, "agreement": "The slab's 3 methods with dispersion agree on the sign, and span 0.29 eV, or 25% of r²SCAN+rVV10's value. RPBE, without dispersion, has the opposite sign to r²SCAN+rVV10."}], "states": [{"state": "the path's start", "is": "a minimum", "energy_eV": -0.56, "lengths_Å": {"H165–C102": 2.49, "O164–H165": 0.97, "O164–Ru100": 2.33, "C102–Ru78": 2.32, "C102–Ru79": 2.64, "C102–Ru99": 2.18, "N114–Ru98": 2.35}, "bonded_neighbours_Å": {"Ru78": "H104 1.90, C102 2.32, 9 Ru at 2.57 to 2.76", "Ru79": "9 Ru at 2.56 to 2.74", "Ru98": "N114 2.35, 9 Ru at 2.64 to 2.76", "Ru99": "C102 2.18, 9 Ru at 2.58 to 2.75", "Ru100": "O164 2.33, 9 Ru at 2.58 to 2.73", "C102": "H103 1.11, H104 1.17, Si101 1.87, Ru99 2.18, Ru78 2.32", "N114": "C113 1.48, C115 1.48, Si101 1.81, Ru98 2.35", "O164": "H165 0.97, H166 0.97, Ru100 2.33", "H165": "O164 0.97"}, "bader_charges_e": {"Ru78": 0.04, "Ru79": 0.0, "Ru98": 0.1, "Ru99": 0.05, "Ru100": 0.08, "C102": -1.1, "N114": -1.4, "O164": -1.17, "H165": 0.59, "sum over the atoms from the gas": 0.0}, "work_function_eV": 3.01, "dipole_e_Å": 1.87}, {"state": "the saddle", "is": "a saddle", "energy_eV": 0.43, "lengths_Å": {"H165–C102": 1.37, "O164–H165": 1.3, "O164–Ru100": 2.1, "C102–Ru78": 3.29, "C102–Ru79": 3.33, "C102–Ru99": 2.44, "N114–Ru98": 2.33}, "angles_deg": {"O164–H165–C102": 160, "Ru78–C102–H165": 110, "Ru79–C102–H165": 66, "Ru99–C102–H165": 69}, "imaginary_wavenumber_per_cm": 1351, "bonded_neighbours_Å": {"Ru78": "9 Ru at 2.53 to 2.75", "Ru79": "9 Ru at 2.54 to 2.73", "Ru98": "N114 2.33, 9 Ru at 2.64 to 2.75", "Ru99": "C102 2.44, 9 Ru at 2.61 to 2.75", "Ru100": "O164 2.10, 9 Ru at 2.58 to 2.73", "C102": "H103 1.10, H104 1.11, H165 1.37, Si101 1.84, Ru99 2.44", "N114": "C115 1.48, C113 1.48, Si101 1.81, Ru98 2.33", "O164": "H166 0.97, Ru100 2.10", "H165": "C102 1.37"}, "bader_charges_e": {"Ru78": -0.06, "Ru79": -0.04, "Ru98": 0.08, "Ru99": 0.07, "Ru100": 0.2, "C102": -1.17, "N114": -1.39, "O164": -1.14, "H165": 0.44}, "work_function_eV": 3.08, "dipole_e_Å": 1.81, "other_bonds_since_the_reactants": "Ru78–H104 parted"}, {"state": "the path's end", "is": "a minimum", "energy_eV": -0.31, "lengths_Å": {"H165–C102": 1.1, "O164–H165": 2.55, "O164–Ru100": 2.0, "C102–Ru78": 4.06, "C102–Ru79": 4.17, "C102–Ru99": 3.16, "N114–Ru98": 2.45}, "bonded_neighbours_Å": {"Ru78": "9 Ru at 2.53 to 2.75", "Ru79": "9 Ru at 2.54 to 2.77", "Ru98": "N114 2.45, 9 Ru at 2.66 to 2.75", "Ru99": "9 Ru at 2.56 to 2.73", "Ru100": "O164 2.00, 9 Ru at 2.61 to 2.74", "C102": "H104 1.09, H103 1.10, H165 1.10, Si101 1.85", "N114": "C113 1.47, C115 1.47, Si101 1.81, Ru98 2.45", "O164": "H166 0.96, Ru100 2.00", "H165": "C102 1.10"}, "bader_charges_e": {"Ru78": -0.08, "Ru79": -0.08, "Ru98": 0.06, "Ru99": -0.03, "Ru100": 0.28, "C102": -0.8, "N114": -1.4, "O164": -1.1, "H165": 0.02}, "work_function_eV": 3.1, "dipole_e_Å": 1.79, "other_bonds_since_the_reactants": "Ru78–H104 parted"}, {"state": "the surface after the step", "is": "a minimum", "lengths_Å": {"O164–Ru100": 2.0}, "bonded_neighbours_Å": {"Ru78": "9 Ru at 2.57 to 2.70", "Ru79": "9 Ru at 2.54 to 2.78", "Ru98": "9 Ru at 2.58 to 2.70", "Ru99": "9 Ru at 2.54 to 2.73", "Ru100": "O164 2.00, 9 Ru at 2.60 to 2.75", "O164": "H166 0.97, Ru100 2.00"}, "bader_charges_e": {"Ru78": -0.09, "Ru79": -0.03, "Ru98": -0.08, "Ru99": -0.08, "Ru100": 0.29, "O164": -1.1}, "work_function_eV": 3.58, "dipole_e_Å": 1.39}, {"state": "the leaving gas", "is": "a molecule of SiC₅H₁₅N", "lengths_Å": {"H165–C102": 1.09}, "bonded_neighbours_Å": {"C102": "H104 1.09, H165 1.09, H103 1.09, Si101 1.87", "N114": "C115 1.45, C113 1.45, Si101 1.73", "H165": "C102 1.09"}, "bader_charges_e": {"C102": -0.73, "N114": -1.51, "H165": 0.0}, "homo_lumo_gap_eV": {"r²SCAN+rVV10": 4.75}}, {"state": "the settled product", "bonded_neighbours_Å": {"Ru78": "9 Ru at 2.54 to 2.73", "Ru79": "O164 2.17, 9 Ru at 2.58 to 2.78", "Ru98": "9 Ru at 2.57 to 2.70", "Ru99": "O164 2.16, 9 Ru at 2.58 to 2.73", "Ru100": "O164 2.19, 9 Ru at 2.58 to 2.74", "O164": "H166 0.96, Ru99 2.16, Ru79 2.17, Ru100 2.19"}, "bader_charges_e": {"Ru78": -0.07, "Ru79": 0.12, "Ru98": -0.07, "Ru99": 0.12, "Ru100": 0.13, "O164": -1.16}, "work_function_eV": 3.33, "dipole_e_Å": 1.6}], "vibrations_at_its_top": {"method": "r²SCAN+rVV10, harmonic, with imaginary wavenumbers written as negative", "moving_atoms": "C5H16NOSi", "zero_point_energy_less_the_reactants_eV": -0.07, "wavenumbers_per_cm": [3743, 3099, 3082, 3079, 3074, 3028, 3023, 3008, 2982, 2979, 2957, 2917, 2879, 2877, 2851, 1491, 1484, 1468, 1460, 1452, 1444, 1436, 1427, 1423, 1402, 1387, 1355, 1269, 1262, 1253, 1230, 1160, 1121, 1092, 1026, 959, 914, 846, 844, 785, 758, 743, 730, 710, 682, 656, 606, 583, 463, 451, 431, 373, 349, 345, 326, 322, 271, 265, 245, 229, 202, 195, 185, 157, 147, 132, 113, 98, 80, 52, 46, -1353]}, "positions_Å": {"the saddle": "Ru78 6.75 0.82 12.28; Ru79 4.03 0.82 12.27; Ru98 8.13 -1.56 12.42; Ru99 5.39 -1.53 12.37; Ru100 2.71 -1.56 12.32; Si101 6.76 -1.92 15.51; C102 5.42 -0.93 14.73; H103 4.81 -0.57 15.58; H104 5.83 0.03 14.36; C105 6.54 -3.77 15.53; H106 5.50 -4.01 15.78; H107 7.19 -4.23 16.29; H108 6.76 -4.28 14.58; C109 6.87 -1.42 17.33; H110 6.89 -0.34 17.46; H111 7.73 -1.85 17.85; H112 5.97 -1.79 17.83; C113 8.75 -0.14 15.17; N114 8.34 -1.49 14.74; C115 9.40 -2.42 15.19; H116 8.99 -0.12 16.24; H117 7.96 0.59 14.96; H118 9.65 0.16 14.62; H119 9.20 -3.43 14.83; H120 9.47 -2.43 16.29; H121 10.37 -2.10 14.79; O164 2.91 -1.63 14.41; H165 4.18 -1.38 14.36; H166 2.54 -0.78 14.68", "the surface after the step": "Ru78 6.74 0.77 12.30; Ru79 4.08 0.79 12.29; Ru98 8.10 -1.56 12.31; Ru99 5.44 -1.55 12.29; Ru100 2.72 -1.55 12.37; O164 2.74 -1.47 14.37; H166 3.66 -1.55 14.65"}}], "rates": {"about": "Rates are by transition-state theory, from each named method's energies on r²SCAN+rVV10's structures, with a value for each temperature. The spread is the range of the methods' logarithms. rev-vdW-DF2 and optB88-vdW are close kin, so their agreement shows little. Gases are ideal, with their translation, rigid rotation, symmetry number and spin. Calculated vibrations are r²SCAN+rVV10's harmonic ones, of the whole molecule and of the surface's light atoms that it engages. A small imaginary one counts as real, and any under 50 cm⁻¹ is raised to that. Every site is taken to cover 0.2 nm², to match the calculated one, to ignore its neighbours and to trap each molecule that strikes it while it's empty. Desorption follows from that by detailed balance. “At once” marks a constant over kT/h, about 10¹³ s⁻¹, where this theory fails and no spread is given. A reaction's rate is how fast an unreacted site is converted for good, if that were its only reaction. A layer's group that leaves as a molecule counts as lost only once it's in the gas. The rate includes the wait for a molecule, so it can't exceed the collisions, and methods that all reach that limit may still differ on the barrier. Tunnelling, other conformers and a weakly bound molecule's free gliding are left out, so the spread isn't the whole error. These are single steps on an ideal face, and not rates of growth.", "celsius": [150, 250, 350, 450], "gas_pressure_Pa": 10, "log10_collisions_with_a_site_per_second": [4.8, 4.7, 4.7, 4.7], "the_whole_molecule": {"vibrations": "calculated", "entropy_of_adsorption_J_per_mol_K_at_250_C_and_1_bar": -140, "desorption": {"log10_prefactor_per_second_at_250_C": 15.8, "arrhenius_activation_energy_eV_at_250_C": {"r²SCAN+rVV10": 0.47, "optB88-vdW": 0.32}, "log10_rate_constant_per_second": {"r²SCAN+rVV10": [10.2, 11.3, 12.0, 12.5], "rev-vdW-DF2": [12.4, "at once", "at once", "at once"], "optB88-vdW": [12.0, 12.8, "at once", "at once"], "spread": [2.2, null, null, null]}}, "log10_share_of_sites_taken_if_it_did_not_react": {"r²SCAN+rVV10": [-5.4, -6.6, -7.3, -7.8], "rev-vdW-DF2": [-7.6, -8.4, -8.8, -9.1], "optB88-vdW": [-7.2, -8.0, -8.5, -8.9], "spread": [2.2, 1.8, 1.5, 1.3]}}, "reactions": [{"equation": "C₅H₁₄NSi* + H₂O → SiMe₃(NMe₂) + OH*", "vibrations": "calculated", "over_its_transition_state_from_the_bound_molecule": {"log10_prefactor_per_second_at_250_C": 13.2, "arrhenius_activation_energy_eV_at_250_C": {"r²SCAN+rVV10": 0.87, "rev-vdW-DF2": 0.82, "optB88-vdW": 0.77}, "log10_rate_constant_per_second": {"r²SCAN+rVV10": [2.8, 4.8, 6.1, 7.1], "rev-vdW-DF2": [3.4, 5.3, 6.5, 7.5], "optB88-vdW": [4.0, 5.8, 7.0, 7.8], "spread": [1.2, 1.0, 0.9, 0.7]}}, "log10_reverse_rate_constant_per_second": {"r²SCAN+rVV10": [4.4, 5.8, 6.8, 7.5], "rev-vdW-DF2": [4.2, 5.6, 6.6, 7.3], "optB88-vdW": [2.8, 4.5, 5.6, 6.5], "spread": [1.6, 1.3, 1.2, 1.0]}, "desorption_of_its_by_product": {"log10_prefactor_per_second_at_250_C": 18.8, "arrhenius_activation_energy_eV_at_250_C": {"r²SCAN+rVV10": 1.12, "rev-vdW-DF2": 0.82, "optB88-vdW": 1.0}, "log10_rate_constant_per_second": {"r²SCAN+rVV10": [5.5, 8.0, 9.8, 11.0], "rev-vdW-DF2": [9.0, 10.9, 12.2, 13.0], "optB88-vdW": [6.9, 9.2, 10.7, 11.8], "spread": [3.5, 2.9, 2.4, 2.0]}}, "log10_chance_that_a_colliding_molecule_reacts_before_it_leaves": {"r²SCAN+rVV10": [-7.5, -6.5, -5.9, -5.4], "rev-vdW-DF2": [-9.0, -7.8, -7.0, -6.3], "optB88-vdW": [-8.0, -7.0, -6.3, -5.7], "spread": [1.5, 1.3, 1.1, 0.9]}, "log10_rate_per_site_per_second": {"r²SCAN+rVV10": [-2.7, -1.8, -1.2, -0.7], "rev-vdW-DF2": [-4.2, -3.1, -2.3, -1.7], "optB88-vdW": [-3.2, -2.3, -1.6, -1.1], "spread": [1.5, 1.3, 1.1, 1.0]}}]}, "notes_on_the_results": {"doubts": ["The layer is crowded, in that its weakest molecule gains 0.4 eV less than a lone one in r²SCAN+rVV10. Any one molecule's loss can relieve that, so a fast loss may only thin the layer."]}, "run_times": ["r²SCAN+rVV10 relaxation, with the learned potential PET-MAD choosing the steps, 7 runs (144 to 166 atoms): 230 to 835 s each on 16 vCPUs (AMD EPYC, Intel Xeon).", "r²SCAN+rVV10 single point, with a search for lower electronic states, 10 runs (144 to 166 atoms): 1,609 to 3,014 s each on 16 vCPUs (AMD EPYC, Intel Xeon).", "r²SCAN+rVV10 relaxation of a molecule in the DFT code, with the learned potential PET-MAD choosing the steps, 2 runs (3 to 22 atoms): 14 to 95 s each on 8 vCPUs (AMD EPYC).", "r²SCAN+rVV10 single point of a molecule in the DFT code, with a search for lower electronic states, 2 runs (3 to 22 atoms): 15 to 52 s each on 8 vCPUs (AMD EPYC).", "search for the step's paths with the learned potential PET-MAD and D3(BJ) (166 atoms): 2,501 s on 32 vCPUs (AMD EPYC).", "r²SCAN+rVV10 search for saddles and their ends in the DFT code, with the learned potential PET-MAD choosing the steps (166 atoms): 6,686 s on 16 vCPUs (AMD EPYC).", "anneals by molecular dynamics, and relaxations with a learned potential, and not DFT (144 atoms): 62 s on one shared H100.", "rev-vdW-DF2 single point, with a search for lower electronic states, 2 runs (144 to 163 atoms): 1,002 to 1,131 s each on 16 vCPUs (AMD EPYC).", "optB88-vdW single point, with a search for lower electronic states, 2 runs (144 to 163 atoms): 1,127 to 1,730 s each on 16 vCPUs (AMD EPYC, Intel Xeon).", "RPBE single point, with a search for lower electronic states, 2 runs (144 to 163 atoms): 953 to 1,109 s each on 16 vCPUs (AMD EPYC).", "rev-vdW-DF2 single point of a molecule in the DFT code, with a search for lower electronic states, 2 runs (3 to 22 atoms): 9 to 38 s each on 8 vCPUs (AMD EPYC).", "optB88-vdW single point of a molecule in the DFT code, with a search for lower electronic states, 2 runs (3 to 22 atoms): 16 to 36 s each on 8 vCPUs (AMD EPYC).", "RPBE single point of a molecule in the DFT code, with a search for lower electronic states, 2 runs (3 to 22 atoms): 6 to 20 s each on 8 vCPUs (AMD EPYC).", "rev-vdW-DF2 single points on 4 structures in the DFT code, with a search for lower electronic states (166 atoms): 4,900 s on 16 vCPUs (AMD EPYC).", "optB88-vdW single points on 4 structures in the DFT code, with a search for lower electronic states (166 atoms): 4,811 s on 16 vCPUs (AMD EPYC).", "RPBE single points on 4 structures in the DFT code, with a search for lower electronic states (166 atoms): 4,207 s on 16 vCPUs (AMD EPYC).", "r²SCAN+rVV10 force constants by finite differences in the DFT code, 8 runs (144 to 166 atoms): 1,452 to 11,765 s each on 16 vCPUs (AMD EPYC, Intel Xeon).", "r²SCAN+rVV10 force constants by finite differences in the DFT code, 2 runs (3 to 22 atoms): 57 to 1,813 s each on 8 vCPUs (AMD EPYC)."]}